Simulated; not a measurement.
{"formula": "Ba2AmZrO6", "space_group": "P4/mmm", "property": "altermagnetism and spin splitting", "method": {"name": "r²SCAN", "program": "dft", "known_error": "Its classing of a given order agreed with a second analysis for all 137 antiferromagnets in our tests, so it is as sure as the calculated order and structure."}, "notes": ["These values belong to the calculated collinear order, which may well not be the real one, and another order would have others.", "In the calculated order, spins are opposed in all of the Am–Am pairs at 4.27 Å and in none at 6.11 Å. The real crystal's pattern can be another.", "The values leave out spin–orbit coupling.", "The remaining notes are on the crystal's structure and ground state.", "Nearly all the compounds of Am from which the hull is built are copies of like elements' compounds, so a missing competing phase is likelier than usual.", "A partly filled 5f shell has several states in r²SCAN, and a calculation can end in one that is up to 0.1 eV per atom above the lowest, with another gap and another ranking of the magnetic orders. In our tests against measurement, r²SCAN bound trivalent americium too weakly, by about 0.8 eV for each Am atom, and tetravalent by 0.4. So it can make americium divalent where it really isn't.", "The moments on americium are the spins alone, without the orbital moment, which opposes the spin and is usually as large or larger. The real moments on americium, and their order, may be quite different, or they may vanish.", "r²SCAN puts the filled 5f levels of americium too high and the empty ones too low, so the real gap may be much wider than r²SCAN's, as it was by 1.5 to 2 eV in our tests of three dioxides.", "r²SCAN can choose the wrong magnetic order, or give one to a crystal that really has none."], "caution": "The crystal's structure or ground state is in some doubt; see the notes after the results.", "structure": {"cell": {"a": 6.107, "c": 4.27}, "sites": [["Ba", "2e", 0, 0.5, 0.5], ["Am", "1a", 0, 0, 0], ["Zr", "1c", 0.5, 0.5, 0], ["O", "1b", 0, 0, 0.5], ["O", "1d", 0.5, 0.5, 0.5], ["O", "4j", 0.2575, 0.2575, 0]], "relaxed_in": "r²SCAN", "starting_structure": "a calculated one, made by putting other elements into a structure from the Materials Project or the Crystallography Open Database, with its cell estimated from like compounds, by learned potentials and a fit to DFT's volumes"}, "values": {"is_altermagnet": false, "largest_spin_moment_within_a_sphere_μB": 4.48}, "ground_state": {"method": "r²SCAN", "program": "dft", "energy_above_hull_meV_per_atom": 37, "magnetic_order": "antiferromagnetic"}, "notes_on_the_results": {"notes": ["It isn't an altermagnet, since a translation takes one spin's atoms to the other's, which makes the two spins' bands the same at every k-point. None of the orders that were searched is one.", "The remaining notes are on the crystal's structure and ground state.", "Another structure of this formula, one built by analogy with a form of Ba₂CeZrO₆, in space group Pn-3, lies 7 meV per atom below the crystal.", "A distortion to a lower symmetry strains the crystal by up to 1.2% and shifts atoms by up to 0.03 Å, which is averaged out in the structure that is given."]}}